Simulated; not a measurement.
{"formula": "Mg2IrSn", "space_group": "P6_3/mmc", "property": "orbital make-up of the electronic states", "method": {"name": "r²SCAN, with Löwdin's projections of the states", "program": "our DFT code", "known_error": "In our tests on 61 crystals, our DFT code and VASP agreed within 0.05 eV on a centre and 1 point on a share nine times in ten, but another choice of orbitals often changes a share by 10 to 60% of itself, and typically moves a centre by 0.1 eV, or by 0.3 for an early metal's d and 0.7 for a metal's p."}, "notes": ["Our DFT code projects the states on free atoms' orbitals, made orthogonal by Löwdin's method, and our own script averages over energy, so counts and shares are approximate.", "A shell's centre is the mean energy of the middle 80% of its filled states, over all its element's atoms, and its marks are the means around their 10% and 90% points. Its count includes its share of the bonds, so a formally empty shell has one too.", "Energies are from the Fermi level, and states are counted down to −12 eV, or −17 for Sn 5s and Sn 5p. A shell may have gaps between its marks, so its centre is a mean and needn't be a level. Weight in a distant band can pull a mark far out, and the centre too.", "Densities of states are of both spins, and are converged to about 5%, except beside narrow peaks and in dips. Those at the Fermi level are averaged over about 0.1 eV, so beside a steep edge they take in its tail.", "The rest of the states lies in shells that aren't named, such as most elements' outer s, or in no orbital, as between the atoms. Most metals' empty p shells aren't projected on, so their neighbours' counts and shares take in part of that weight.", "These states are calculated without spin–orbit coupling, which would split Ir 5d and Sn 5p."], "structure": {"cell": {"a": 4.533, "c": 8.618}, "sites": [["Mg", "4f", "1/3", "2/3", 0.576], ["Ir", "2c", "1/3", "2/3", 0.25], ["Sn", "2b", 0, 0, 0.25]], "relaxed_in": "r²SCAN", "starting_structure": "a calculated one from the Open Quantum Materials Database"}, "values": {"filled_shells": {"Ir 5d": {"electrons_per_atom": 8.5, "centre_eV": -2.51, "lower_mark_eV": -4.2, "upper_mark_eV": -1.1}, "Sn 5s": {"electrons_per_atom": 1.6, "centre_eV": -8.0, "lower_mark_eV": -9.5, "upper_mark_eV": -3.4}, "Sn 5p": {"electrons_per_atom": 3.4, "centre_eV": -3.3, "lower_mark_eV": -5.6, "upper_mark_eV": -0.5}}, "states_at_the_fermi_level_per_eV_per_atom": 0.37, "mean_states_per_eV_per_atom_in_ranges_from_the_fermi_level": {"−1.5 to 0 eV": 0.53, "−0.3 to 0 eV": 0.53, "0 to 0.3 eV": 0.26, "0 to 1.5 eV": 0.2}, "shares_at_the_fermi_level_percent": {"Sn 5p": 35, "Ir 5d": 30, "Sn 5s": 2, "the rest": 33}, "states_at_the_fermi_level_per_eV_per_atom_of_its_element": {"Ir 5d": 0.44, "Sn 5s": 0.036, "Sn 5p": 0.52}}, "ground_state": {"method": "r²SCAN", "program": "our DFT code", "energy_above_hull_meV_per_atom": 0, "magnetic_order": "none"}, "notes_on_the_results": {"notes": ["Within 1.5 eV of the Fermi level the density of states, per eV and atom and averaged over about 0.1 eV, is highest (0.61) at −1.20 eV. Within 1.5 eV of the Fermi level it is lowest (0.15) at +0.45 eV."]}, "run_times": {"this_property": ["Our DFT code, r²SCAN single point with density of states (8 atoms, 324 k-points, 2,312-point k-mesh for the density of states): 23 s on 4 vCPUs (AMD EPYC)."]}}